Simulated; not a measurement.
{"material": "amorphous Si oxynitride with 90% N", "nominal_atomic_percent": {"N": 52.17, "O": 5.8, "Si": 42.03}, "how_its_cells_were_made": "The learned potential PET-MAD-S 1.6 cooled 6 melts of about 100 atoms (starting temperature 3800 to 4100 K) at 83 to 91 K/ps, with its pressure corrected to DFT's, to 45% of their starting temperature, and then to 300 K in a few ps. VASP, in r²SCAN+rVV10 without spin, then relaxed each glass's atoms and volume at 0 K. Springs kept the hot anions from pairing. So fast a quench leaves more disorder than a real glass has, and the composition may really crystallise or unmix.", "cell": "Number 3 of 6. One cell's values scatter about the glass's.", "atoms_in_the_cell": {"N": 52, "O": 6, "Si": 42}, "structure": {"method": "A learned potential's quench, last relaxed in r²SCAN+rVV10 by our DFT code.", "cubic_cell_side_angstrom": 10.333, "positions_angstrom": {"N": [[8.59, 3.56, 0.84], [9.03, 3.14, 8.27], [6.95, 5.22, 2.62], [3.24, 7.52, 3.13], [2.61, 6.82, 8.14], [8.4, 0.88, 9.87], [1.46, 1.98, 9.04], [6.03, 3.21, 4.57], [1.15, 3.73, 4.76], [4.94, 6.7, 1.23], [1.27, 4.33, 7.45], [7.54, 6.47, 0.33], [6.13, 8.08, 3.4], [1.88, 5.42, 2.53], [3.58, 9.7, 4.24], [3.82, 9.49, 9.2], [7.7, 1.52, 6.06], [9.45, 8.67, 10.22], [1.16, 9.25, 8.52], [4.95, 1.04, 5.93], [9.26, 7.16, 5.6], [8.79, 9.12, 7.48], [0.83, 3.19, 1.92], [4.23, 9.31, 1.71], [6.61, 2.45, 9.43], [3.59, 1.38, 0.54], [6.3, 0.32, 3.61], [0.27, 1.33, 6.94], [4.69, 5.32, 3.62], [3.63, 3.52, 5.93], [5.67, 7.48, 8.79], [8.99, 4.38, 5.96], [10.16, 6.65, 8.13], [1.18, 9.3, 5.32], [2.65, 0.72, 6.67], [5.72, 5.08, 9.2], [4.96, 5.85, 6.52], [0.77, 7.5, 3.72], [7.19, 9.12, 5.56], [6.33, 10.19, 8.02], [2.59, 6.03, 5.42], [9.47, 6.26, 1.78], [7.58, 6.47, 7.21], [4.12, 2.63, 8.39], [9.22, 9.53, 4.0], [6.36, 3.74, 7.06], [3.13, 3.77, 0.51], [0.88, 1.31, 4.07], [9.59, 0.95, 1.84], [4.22, 8.55, 6.71], [8.08, 9.01, 1.88], [2.32, 7.65, 0.36]], "O": [[1.04, 5.08, 10.04], [3.17, 2.59, 3.09], [1.36, 9.63, 2.52], [5.94, 0.07, 0.27], [9.05, 3.17, 3.49], [5.41, 3.05, 1.92]], "Si": [[1.41, 0.53, 8.05], [3.56, 7.74, 1.46], [6.28, 1.51, 4.92], [9.84, 4.3, 4.44], [1.12, 0.66, 5.61], [5.76, 6.52, 2.77], [6.74, 0.75, 9.41], [4.99, 9.47, 3.24], [3.86, 2.06, 6.77], [7.47, 9.28, 3.67], [9.94, 8.42, 8.56], [8.89, 10.12, 0.75], [0.08, 0.13, 3.08], [5.22, 4.26, 5.8], [8.27, 2.64, 9.75], [9.54, 2.68, 1.99], [2.1, 8.73, 3.73], [10.19, 8.32, 4.83], [8.67, 7.6, 0.98], [3.88, 2.66, 1.62], [3.07, 5.95, 3.72], [9.16, 5.93, 6.82], [3.56, 6.87, 6.65], [4.33, 10.23, 0.35], [5.81, 4.05, 3.14], [0.29, 6.07, 3.03], [7.99, 7.94, 6.44], [1.25, 5.74, 8.53], [8.14, 5.2, 1.37], [2.99, 2.47, 9.68], [0.39, 2.83, 7.89], [7.61, 10.27, 6.81], [7.99, 3.13, 6.78], [2.51, 8.3, 9.18], [5.62, 3.5, 8.61], [1.71, 4.48, 1.08], [6.06, 6.08, 7.8], [3.9, 10.0, 5.85], [5.11, 8.95, 8.19], [1.58, 2.72, 3.44], [5.88, 6.48, 10.18], [2.16, 4.41, 5.94]]}}, "density": {"method": "The volume that VASP's r²SCAN+rVV10 gave after the learned potential's quench.", "known_error": "It was 4% from the measured density (root mean square) in 45 oxide glasses and dense films.", "g_per_cm3": 3.02}, "thermal_conductivity": {"method": "Calculated by the harmonic theory of Allen and Feldman, in r²SCAN+rVV10 without spin, by our plane-wave PAW DFT code. That relaxed the cell's atoms again at its volume, to 0.003 eV/Å, and found its force constants by perturbation theory, at 500 eV and Γ. They were interpolated to 4×4×4 wavevectors. The long-ranged forces of the Born charges are left out in this cell, where the filled and empty levels at that k-point, which may be a defect's, lie within 0.5 eV, and the levels there are smeared by 0.05 eV. A mode's diffusivity sums its couplings to the others by the heat flux, and we gave that sum's delta function a Gaussian's standard deviation of 1.8 meV, which is four spacings of the lower half of the modes. The modes have Bose–Einstein statistics, and the structure is frozen at every temperature. Anharmonicity, the long free paths of sound waves, any electrons' heat and a film's interfaces are left out.", "known_error": "It usually reads low, and it failed its check on films. For about 55 bulk oxide glasses at room temperature, it gave a median 0.8 of the measured value, and 0.65 to 1.1 for eight in ten. About a quarter of those were measured as diffusivities, which we multiplied by our own heat capacities. For 19 oxide and nitride films the median was 0.8 too, but that range was 0.5 to 1.6, and it predicted the changes between one laboratory's films no better than assuming none. In–Zn and In–Ga–Zn oxides read 0.45 to 0.75, and no oxide of Hf or Zr could be checked. Other temperatures are nearly unchecked, and the cold values can be much lower still, as Si₃N₄'s was at 100 K.", "cautions": ["Some of these results are doubtful; see the notes after them."], "at_300_k_w_per_m_k": 1.42, "along_x_y_and_z_at_300_k_w_per_m_k": [1.27, 1.6, 1.39], "by_temperature_w_per_m_k": {"100 K": 0.507, "150 K": 0.837, "200 K": 1.09, "250 K": 1.28, "300 K": 1.42, "400 K": 1.6, "500 K": 1.7, "600 K": 1.76}, "notes_on_the_results": {"cautions": ["In this cell, halving or doubling the Gaussian changes the value at 100 K by 19%."]}}, "run_times": ["r²SCAN+rVV10 relaxation, perturbation theory and Allen–Feldman sums in our DFT code (100 atoms): 234 s on 16 vCPUs (AMD EPYC)."]}